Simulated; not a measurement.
{"material": "amorphous As₁₉S₄₄Se₃₇", "nominal_atomic_percent": {"As": 19.0, "S": 44.0, "Se": 37.0}, "how_its_cells_were_made": "A learned potential (a NEP) cooled 6 melts of about 100 atoms (starting temperature 1200 K) at 0.7 K/ps, under 0.3 GPa, and another, PET-MAD, annealed them. VASP, in r²SCAN+rVV10 without spin, then relaxed each glass's atoms and volume at 0 K. The melts were cooled under a load, which was chosen to bring six trial glasses near their measured densities. So fast a quench leaves more disorder than a real glass has, and the composition may really crystallise or unmix.", "cell": "Number 2 of 6. One cell's values scatter about the glass's.", "atoms_in_the_cell": {"As": 20, "S": 45, "Se": 38}, "structure": {"method": "A learned potential's quench, last relaxed in r²SCAN+rVV10 by our DFT code.", "cubic_cell_side_angstrom": 14.324, "positions_angstrom": {"As": [[13.86, 1.17, 8.98], [12.89, 6.27, 5.09], [9.81, 14.0, 7.2], [5.58, 7.34, 7.82], [2.5, 13.64, 6.56], [7.49, 8.68, 5.37], [8.48, 6.88, 1.3], [7.33, 2.07, 7.43], [10.75, 6.43, 11.05], [12.49, 9.33, 0.6], [3.76, 2.81, 6.7], [2.27, 0.13, 0.55], [6.99, 1.55, 10.98], [5.49, 6.17, 4.56], [2.87, 1.17, 9.44], [1.99, 11.02, 9.05], [10.45, 1.82, 10.64], [11.85, 4.11, 13.67], [1.71, 5.27, 4.4], [13.51, 3.42, 6.43]], "S": [[4.25, 5.55, 11.87], [2.33, 7.92, 2.13], [7.7, 3.77, 2.62], [13.96, 3.43, 14.06], [0.29, 9.09, 13.98], [3.15, 12.49, 4.64], [2.36, 10.64, 4.86], [11.19, 7.45, 4.11], [3.65, 8.23, 9.06], [6.7, 12.83, 5.55], [6.36, 11.73, 2.44], [9.1, 4.1, 4.01], [8.83, 1.25, 5.92], [11.06, 6.37, 8.8], [0.55, 12.63, 9.81], [4.42, 2.71, 9.06], [11.1, 13.06, 5.58], [2.48, 3.26, 4.27], [12.84, 11.5, 1.3], [0.69, 10.99, 3.59], [7.6, 11.63, 4.01], [8.68, 0.5, 9.9], [3.08, 6.12, 2.66], [7.34, 6.44, 5.93], [6.71, 7.39, 14.24], [12.26, 12.68, 14.04], [11.62, 4.56, 5.87], [0.33, 0.6, 1.62], [9.09, 13.1, 0.89], [4.03, 11.88, 14.01], [6.14, 9.39, 7.08], [8.82, 3.72, 7.92], [4.47, 8.54, 10.93], [12.42, 2.77, 8.27], [10.09, 7.06, 13.98], [4.24, 0.67, 6.09], [5.81, 13.91, 10.91], [7.92, 10.39, 10.11], [10.4, 1.96, 1.69], [2.39, 12.19, 0.87], [8.38, 4.67, 0.88], [0.4, 6.34, 8.44], [10.89, 3.01, 3.27], [9.74, 7.83, 8.19], [2.91, 9.26, 12.02]], "Se": [[13.27, 11.17, 9.12], [12.23, 0.19, 10.47], [1.05, 2.35, 10.52], [13.6, 1.19, 14.12], [8.01, 1.68, 13.25], [2.21, 5.83, 9.24], [2.16, 6.09, 11.67], [10.21, 0.93, 12.85], [3.23, 11.5, 11.98], [13.95, 9.13, 3.56], [3.81, 2.97, 1.7], [0.42, 10.58, 7.25], [8.0, 8.57, 11.33], [1.01, 7.2, 0.38], [11.43, 9.76, 12.82], [3.87, 0.68, 2.24], [7.13, 9.38, 13.46], [13.06, 13.83, 6.26], [5.88, 8.37, 3.61], [12.96, 11.5, 12.31], [10.17, 14.11, 2.49], [11.83, 9.43, 4.81], [13.72, 1.37, 5.04], [3.82, 0.29, 11.55], [9.98, 11.11, 9.88], [7.74, 5.07, 9.3], [5.34, 3.19, 14.21], [11.9, 6.23, 0.63], [12.56, 4.9, 11.48], [3.82, 6.7, 6.29], [8.79, 4.89, 11.37], [5.95, 3.33, 5.81], [7.97, 12.32, 7.21], [3.76, 12.23, 8.07], [6.96, 13.56, 1.22], [10.7, 9.8, 7.93], [4.25, 3.3, 12.15], [13.91, 5.1, 3.23]]}}, "density": {"method": "The volume that VASP's r²SCAN+rVV10 gave after the learned potential's quench.", "known_error": "It was about 4% under the measured density in 32 chalcogenide glasses and films.", "g_per_cm3": 3.36}, "thermal_conductivity": {"method": "Calculated by the harmonic theory of Allen and Feldman, in r²SCAN+rVV10 without spin, by our plane-wave PAW DFT code. That relaxed the cell's atoms again at its volume, to 0.003 eV/Å, and found its force constants by perturbation theory, at 300 eV and Γ. They were interpolated to 4×4×4 wavevectors, with the long-ranged forces of the Born charges. A mode's diffusivity sums its couplings to the others by the heat flux, and we gave that sum's delta function a Gaussian's standard deviation of 0.44 meV, which is four spacings of the lower half of the modes. The modes have Bose–Einstein statistics, and the structure is frozen at every temperature. Anharmonicity, the long free paths of sound waves, any electrons' heat and a film's interfaces are left out.", "known_error": "It usually reads low, and it failed its check on changes. For about 35 chalcogenide glasses and films at room temperature, it gave a median of about 0.75 of the measured value, and 0.6 to 1.15 for eight in ten. Most bulk selenides read about 0.7, as did Ge₂Sb₂Te₅, the best-measured film, while one laboratory's films and two Te-rich glasses mostly read high. It followed the changes among bulk Ge–Ga–Se glasses, but among like tellurides it did worse than assuming none. Other temperatures are unchecked, and many such glasses soften or crystallise below 600 K.", "at_300_k_w_per_m_k": 0.149, "along_x_y_and_z_at_300_k_w_per_m_k": [0.139, 0.165, 0.144], "by_temperature_w_per_m_k": {"100 K": 0.136, "150 K": 0.143, "200 K": 0.147, "250 K": 0.148, "300 K": 0.149, "400 K": 0.151, "500 K": 0.151, "600 K": 0.151}}, "dielectric_response": {"method": "Perturbation theory in r²SCAN+rVV10 by our DFT code, on one shifted k-point, with the ions' part from the harmonic modes at Γ. One soft mode can dominate that part in a cell.", "known_error": "These weren't checked against measurements, and defect levels in a quenched cell's gap can inflate them. In 99 chalcogenide cells the electronic constant was a median 6% above that of a method in VASP, and the static one 9%. In this cell, the program warned that the k-points may be too few for this response.", "electronic_dielectric_constant": 6.97, "static_dielectric_constant": 11.6, "mean_born_charges_e": {"As": 1.84, "S": -0.65, "Se": -0.2}}, "run_times": ["r²SCAN+rVV10 relaxation, perturbation theory with a field and Allen–Feldman sums in our DFT code (103 atoms): 941 s on 16 vCPUs (AMD EPYC)."]}